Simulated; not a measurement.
{"formula": "AgTi4S8", "space_group": "R-3m", "property": "orbital make-up of the electronic states", "method": {"name": "r²SCAN, with Löwdin's projections of the states", "program": "our DFT code", "known_error": "In our tests on 61 crystals, our DFT code and VASP agreed within 0.05 eV on a centre and 1 point on a share nine times in ten, but another choice of orbitals often changes a share by 10 to 60% of itself, and typically moves a centre by 0.1 eV, or by 0.3 for an early metal's d and 0.7 for a metal's p."}, "notes": ["Our DFT code projects the states on free atoms' orbitals, made orthogonal by Löwdin's method, and our own script averages over energy, so counts and shares are approximate.", "A shell's centre is the mean energy of the middle 80% of its filled states, over all its element's atoms, and its marks are the means around their 10% and 90% points. Its count includes its share of the bonds, so a formally empty shell has one too.", "Energies are from the Fermi level, and states are counted down to −12 eV, or −17 for Ti 3d and S 3p. A shell may have gaps between its marks, so its centre is a mean and needn't be a level. Weight in a distant band can pull a mark far out, and the centre too.", "Densities of states are of both spins, and are converged to about 5%, except beside narrow peaks and in dips. Those at the Fermi level are averaged over about 0.1 eV, so beside a steep edge they take in its tail.", "The rest of the states lies in shells that aren't named, such as most elements' outer s, or in no orbital, as between the atoms. Most metals' empty p shells aren't projected on, so their neighbours' counts and shares take in part of that weight."], "caution": "The crystal's structure or ground state is in some doubt; see the notes after the results.", "values": {"filled_shells": {"Ag 4d": {"electrons_per_atom": 9.8, "centre_eV": -3.78, "lower_mark_eV": -5.2, "upper_mark_eV": -2.0}, "Ti 3d": {"electrons_per_atom": 2.6, "centre_eV": null, "lower_mark_eV": null, "upper_mark_eV": -1.1}, "S 3p": {"electrons_per_atom": 4.6, "centre_eV": -3.57, "lower_mark_eV": -5.4, "upper_mark_eV": -1.7}}, "states_at_the_fermi_level_per_eV_per_atom": 0.48, "mean_states_per_eV_per_atom_in_ranges_from_the_fermi_level": {"−1.5 to 0 eV": 0.18, "−0.3 to 0 eV": 0.26, "0 to 0.3 eV": 0.58, "0 to 1.5 eV": 0.93}, "shares_at_the_fermi_level_percent": {"Ti 3d": 79, "S 3p": 14, "Ag 4d": 1, "the rest": 6}, "states_at_the_fermi_level_per_eV_per_atom_of_its_element": {"Ag 4d": 0.05, "Ti 3d": 1.22, "S 3p": 0.11}}, "structure": {"cell": {"a": 6.859, "c": 19.723}, "sites": [["Ag", "3a", 0, 0, 0], ["Ti", "3b", 0, 0, 0.5], ["Ti", "9d", 0.5, 0, 0.5], ["S", "6c", 0, 0, 0.2382], ["S", "18h", 0.1663, 0.8337, 0.572]], "relaxed_in": "r²SCAN", "starting_structure": "a calculated one from the Alexandria database"}, "ground_state": {"method": "r²SCAN", "program": "our DFT code", "energy_above_hull_meV_per_atom": 24, "magnetic_order": "none"}, "notes_on_the_results": {"notes": ["Part of Ti 3d lies far down, among the s bands, which pull its lower mark down to −8.4 eV, and can pull its centre too, which comes out at −3.62 eV, so neither is given as a value.", "Within 1.5 eV of the Fermi level the density of states, per eV and atom and averaged over about 0.1 eV, is highest (1.92) at +1.25 eV. Within 1.5 eV of the Fermi level it is lowest (0.003) at −0.45 eV.", "The remaining notes are on the crystal's structure and ground state.", "Another structure of this formula, one built by analogy with a form of LiTi₄S₈, in space group C2/m, lies 24 meV per atom below the crystal."]}, "run_times": {"this_property": ["Our DFT code, r²SCAN single point with density of states (13 atoms, 6×6×6 k-mesh, 12×12×12 k-mesh for the density of states): 24 s on 16 vCPUs (AMD EPYC)."]}}